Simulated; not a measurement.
{"formula": "Fe2RhPd3", "space_group": "Cmmm", "property": "electric field gradients and quadrupole couplings", "method": {"name": "r²SCAN", "program": "our DFT code", "known_error": "In our tests on 74 crystals, none a known magnet or with a U, 83 quadrupole couplings lay typically 10% from the measured ones, but small ones can be far off, and in four salts with nearly degenerate d orbitals Fe's Mössbauer splittings were mostly 1.6 to 3 times too large."}, "notes": ["The gradients are for atoms at rest. Vzz is the tensor's principal value of largest size. A coupling is the size of eQVzz/h, for the isotope's tabulated quadrupole moment Q (Stone, IAEA, INDC(NDS)-0833, 2021). A site's number counts its element's sites in the structure's order.", "The gradients are those of the magnetic state, whose order, uneven filling of the orbitals or slight distortion can give a site a gradient or an asymmetry that the structure's symmetry forbids. Where it makes a site's atoms differ, the largest is given. An NQR line leaves out the hyperfine field of that order, which would split it.", "The remaining notes are on the crystal's structure and ground state.", "r²SCAN puts the magnetic metals Cr, Fe and Co too low in energy beside many of their compounds, so one that has been made can seem unstable, most of all where that element is among its competing phases.", "r²SCAN can give a metal moments that are too large, or that the real one lacks, and can choose the wrong order."], "caution": "Some of these results are doubtful; see the notes after them.", "structure": {"cell": {"a": 3.989, "b": 11.558, "c": 3.664}, "sites": [["Fe", "4i", 0, 0.3408, 0], ["Rh", "2c", 0.5, 0, 0.5], ["Pd", "2a", 0, 0, 0], ["Pd", "4j", 0, 0.1714, 0.5]], "relaxed_in": "r²SCAN", "starting_structure": "a calculated one from the Alexandria database"}, "values": {"sites": {"Fe": {"Vzz_1e21_V_per_m2": 1.96, "asymmetry": 0.2}, "Rh": {"Vzz_1e21_V_per_m2": 1.65, "asymmetry": 0.45}, "Pd1": {"Vzz_1e21_V_per_m2": 1.32, "asymmetry": 0.62, "Vzz_axis": "along b", "isotope": "105Pd", "quadrupole_coupling_size_MHz": 21.1, "highest_NQR_line_MHz": 5.94}, "Pd2": {"Vzz_1e21_V_per_m2": 2.61, "asymmetry": 0.38, "Vzz_axis": "along c", "isotope": "105Pd", "quadrupole_coupling_size_MHz": 41.7, "highest_NQR_line_MHz": 12.2}}}, "ground_state": {"method": "r²SCAN", "program": "our DFT code", "energy_above_hull_meV_per_atom": 65, "magnetic_order": "ferromagnetic"}, "notes_on_the_results": {"notes": ["By Löwdin's projections, Pd1's d orbitals hold 9.29 electrons, and dxy + dx²−y² − (dxz + dyz)/2 − dz² is −0.04, with z along the axis of Vzz; Pd2's d orbitals hold 9.32 electrons, and dxy + dx²−y² − (dxz + dyz)/2 − dz² is −0.02, with z along the axis of Vzz. These counts move charge from anions to cations, so they compare only between sites with like neighbours, and to about 0.03 electron. A positive imbalance makes Vzz more positive, but uneven p orbitals, which aren't counted, often outweigh it.", "The gradient at Pd1 and Pd2 is what is left of large parts that cancel. In our repeats of gradients over 0.3 × 10²¹ V/m² that passed our other checks, our DFT code's and VASP's sizes differed by over a quarter at 3 of 36 sites of Pd and 12 of 55 of Pt.", "At Fe and Rh, a coarser mesh of k-points may change the gradient by up to a quarter, or by 0.04 × 10²¹ V/m² where it is small.", "The remaining notes are on the crystal's structure and ground state.", "The ground state leaves out spin–orbit coupling, which is strong on Rh, and can change or remove the moments, and with them the order and any gap."]}, "run_times": {"this_property": ["Our DFT code, r²SCAN single point with electric field gradients, 2 runs (6 atoms, spin-polarised): 77 s (2,304 k-points) and 2.8 min (4,410 k-points) on 16 vCPUs (Intel Xeon).", "Our DFT code, r²SCAN single point (6 atoms, 1,080 k-points, spin-polarised): 3.3 min on 4 vCPUs (Intel Xeon).", "Together these used 78 vCPU-minutes."]}}